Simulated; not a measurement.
{"formula": "Bi2Se3", "space_group": "C2/m", "property": "self-trapping of a carrier as a small polaron", "of": {"carrier": "electron"}, "method": {"name": "r²SCAN+rVV10 supercell at one k-point, searched from several distortions in PBEsol, with the carrier's self-interaction avoided by taking its energy from an orbital of the distorted, neutral cell and its forces from a run with a twentieth of it", "program": "VASP 6.6.1, with our DFT code for the permittivities", "known_error": "In 34 cases in oxides and halides, of which only three were free holes, it agreed with measurement on whether a carrier traps itself."}, "notes": ["A starting distortion around a single atom was calculated for Bi, and for no other element.", "Only a few of the crystal's bonds and sites were distorted, so a trap elsewhere isn't ruled out.", "The values leave out spin–orbit coupling.", "The remaining notes are on the crystal's structure and ground state.", "The ground state's two gaps alone don't show whether spin–orbit coupling has inverted the bands.", "Without spin–orbit coupling, the gap in r²SCAN+rVV10 of a compound of Pb, Bi or Po can be far wider than the real one, as it is in PbTe and Bi₂Te₃.", "With spin–orbit coupling a gap in r²SCAN+rVV10 is usually too narrow, unless the bands are inverted, so it needn't be nearer the real one than the gap without."], "structure": {"cell": {"a": 14.923, "b": 4.044, "c": 9.557, "beta": 93.8}, "sites": [["Bi", "4i", 0.0217, 0, 0.2916], ["Bi", "4i", 0.2331, 0, 0.6989], ["Se", "4i", 0.1705, 0, 0.1391], ["Se", "4i", 0.3597, 0, 0.5049], ["Se", "4i", 0.4323, 0, 0.1439]], "relaxed_in": "r²SCAN+rVV10", "starting_structure": "a calculated one from the Materials Cloud three-dimensional crystals database, as copied in the data set Massive Atomic Diversity"}, "values": {"trapping_energy_eV": 0.0}, "ground_state": {"method": "r²SCAN+rVV10", "program": "our DFT code", "energy_above_hull_meV_per_atom": 62, "magnetic_order": "none"}, "notes_on_the_results": {"notes": ["The supercell has 50 atoms, and its images lie 9.6 Å apart. In that cell, at one mean-value k-point, away from Γ, VASP relaxed four starting distortions with PBEsol, in which none bound the electron, and then the likeliest of them with r²SCAN+rVV10. In r²SCAN+rVV10, at that k-point, the undistorted cell's lowest empty orbital is 62% on Bi and 38% on Se, counting only what lies within spheres about the atoms, which would miss much of it if it is s-like.", "No self-trapped electron was found. From the likeliest starting structure it spread too far to count as localised in both functionals, even when the forces that it exerts on the atoms were artificially increased. So the trapping energy is given as 0. A large polaron, wider than the cell, isn't ruled out.", "The remaining notes are on the crystal's structure and ground state.", "The crystal lies 62 meV per atom above another structure of this formula, a measured one (COD 9011965) in space group R-3m."]}, "run_times": {"this_property": ["Our DFT code, r²SCAN single point, 2 runs (10 atoms): 9 s (40 k-points) and 14 s (144 k-points) on 4 vCPUs (AMD EPYC).", "Our DFT code, r²SCAN single point with band energies (10 atoms, 96 k-points, bands at 140 k-points): 14 s on 16 vCPUs (AMD EPYC).", "Our DFT code, r²SCAN single point with band energies, 4 runs (10 atoms, 96 k-points): from 16 s (bands at 10 k-points) to 21 s (bands at 39 k-points) on 4 vCPUs (AMD EPYC), summing to 72 s.", "Our DFT code, r²SCAN DFPT Γ-point phonons, permittivity and Born charges with their ground state (10 atoms, 144 k-points, further k-points of its own for the field's response): 2.1 min on 16 vCPUs (AMD EPYC)."]}}